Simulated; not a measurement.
{"material": "amorphous Si₇₄Mg₂₀P₆ oxide", "family": "silicate glasses and oxynitrides", "design": {"base": "Si", "second": "Mg", "second_percent": 20, "third": "P", "third_percent": 6, "fourth": null, "fourth_percent": 0, "nitrogen": 0}, "nominal_atomic_percent": {"Mg": 7.07, "O": 64.66, "P": 2.12, "Si": 26.15}, "method": "One cell of this glass, which learned potentials quenched from the melt and DFT then relaxed. One cell's values scatter about the glass's. Springs kept the hot anions from pairing. So fast a quench leaves more disorder than a real glass has, and the composition may really crystallise or unmix. VASP then calculated the cells in r²SCAN+rVV10 at one k-point, without spin. A cell counts as relaxed if no force is over 0.15 eV/Å. A learned potential proposes how the ions follow a strain or a field, and directions in which it slides are pinned. That can leave one cell's modulus a fifth too high. The moduli are Voigt's averages, an upper bound. Neighbours are counted within 1.32 times the cation's usual distance to its three nearest anions, and their means are over the cations. The mean bond length averages each kind of bond's median. The formation energy is from the elements' crystals and molecules, whose runs had their own cutoff and k-meshes, with no correction. The electrons' responses are plain r²SCAN's. The spectrum is of independent electrons on a finer mesh, with the empty bands raised by HSE06's shift. Tauc's line is fitted where α is 30,000 to 200,000 per cm, and no gap is given where it ends well below the cells' lowest transitions. The index is at 633 nm, from ε∞ in a finite field, with that spectrum's dispersion.", "check_against_measurements": {"summary": "Against measurements on dense films and bulk glasses of oxides and oxynitrides, this method's mean error, and its root-mean-square error in a change, were: density 1% low and 5% (45 cases); Young's modulus 18% low and 21% (29 cases); index 1% high and 3% (34 cases); dielectric constant κ 3% low and 37% (76 cases); Tauc gap 13% low and 23% (31 cases, and 1 with no value). Over amorphous materials of all sorts, they were 1% high and 2% for 50 bond lengths, and 1% high and 13% for 53 coordination numbers. No formation energy or thermal conductivity was compared.", "properties": {"density": {"bar": "met", "least_change_taken_as_resolved": "12%"}, "Young's modulus": {"bar": "missed, with an error in a change of 21% (23% among films), against a bar of 11% and 64% for predicting no change", "least_change_taken_as_resolved": "26%"}, "refractive index": {"bar": "missed, with an error in a change of 4.1% among films, against a bar of 3.5% and 19% for predicting no change", "least_change_taken_as_resolved": "7%"}, "dielectric constant κ": {"bar": "missed, with an error in a change of 37% (45% among films), against a bar of 15% and 90% for predicting no change", "least_change_taken_as_resolved": "57%"}, "Tauc gap": {"bar": "missed, with an error in a change of 23%, against a bar of 9% and 39% for predicting no change", "least_change_taken_as_resolved": "26%"}, "mean bond length": {"bar": "missed, with an error in a change of 2.7% among films, against a bar of 2% and 22% for predicting no change", "least_change_taken_as_resolved": "4%"}, "mean coordination number": {"bar": "missed, with an error in a change of 13% (15% among films), against a bar of 10% and 69% for predicting no change", "least_change_taken_as_resolved": "17%"}}}, "atoms_in_the_cell": {"Mg": 7, "O": 64, "P": 2, "Si": 26}, "density_g_per_cm3": 2.34, "mean_coordination": 4.057, "mean_bond_length_angstrom": 1.695, "formation_energy_ev_per_atom": -2.918, "failures": ["It gave no elastic constants. They came out unstable, which this method's noise can cause."], "structure_from_the_learned_potential": {"cubic_cell_side_angstrom": 11.214, "positions_angstrom": {"Mg": [[4.334, 3.523, 8.762], [5.38, 7.459, 8.459], [8.391, 1.322, 9.632], [2.414, 5.964, 7.193], [8.629, 5.896, 9.902], [10.048, 10.668, 1.532], [8.603, 4.835, 1.148]], "O": [[3.381, 2.2, 5.665], [7.17, 2.298, 5.35], [9.33, 5.475, 8.073], [8.024, 2.139, 2.731], [9.438, 9.042, 2.198], [0.19, 10.024, 0.111], [3.36, 7.4, 8.091], [5.343, 2.685, 7.169], [2.165, 7.068, 5.609], [5.152, 8.736, 10.205], [4.85, 5.938, 3.054], [5.609, 6.947, 0.736], [4.861, 0.118, 10.394], [5.232, 4.404, 0.961], [8.663, 6.707, 0.88], [7.034, 7.15, 9.661], [1.434, 9.242, 7.234], [10.462, 0.989, 2.613], [0.079, 7.995, 4.472], [10.327, 9.77, 6.207], [10.287, 2.713, 6.779], [6.0, 0.178, 6.304], [8.68, 7.999, 5.108], [9.436, 0.263, 10.988], [10.481, 7.299, 6.863], [3.416, 4.326, 7.254], [6.361, 9.248, 4.764], [1.191, 7.841, 1.025], [10.728, 10.157, 8.851], [10.575, 5.059, 5.833], [0.554, 0.566, 7.105], [2.924, 9.701, 0.178], [3.981, 9.965, 5.635], [3.923, 11.066, 3.208], [10.234, 1.419, 9.068], [5.7, 2.577, 10.383], [1.812, 6.699, 3.248], [3.245, 2.292, 9.989], [3.349, 9.958, 8.811], [0.676, 5.558, 7.909], [2.263, 9.031, 3.929], [7.337, 8.896, 0.568], [7.516, 1.535, 8.009], [5.196, 5.001, 9.56], [4.886, 4.4, 5.113], [5.812, 8.859, 7.286], [3.153, 6.068, 1.071], [1.899, 0.302, 4.752], [1.177, 2.715, 8.499], [1.502, 8.331, 9.69], [10.019, 3.459, 1.611], [0.707, 5.23, 1.5], [6.917, 4.296, 3.558], [9.804, 3.187, 4.166], [7.546, 4.381, 10.817], [7.331, 7.623, 2.899], [6.471, 6.542, 5.048], [10.127, 4.889, 10.774], [0.989, 2.957, 5.031], [1.109, 0.735, 10.246], [4.137, 1.569, 1.171], [2.778, 2.228, 3.2], [1.025, 3.195, 11.162], [5.475, 2.018, 3.362]], "P": [[1.604, 7.697, 4.396], [10.551, 5.788, 7.274]], "Si": [[11.12, 4.197, 0.547], [2.15, 1.909, 4.664], [1.439, 9.006, 11.157], [6.904, 2.653, 3.791], [10.717, 3.476, 5.432], [4.233, 3.441, 6.203], [0.151, 10.231, 7.367], [5.818, 5.341, 4.193], [1.705, 6.461, 1.638], [3.05, 10.402, 4.422], [10.814, 11.198, 10.137], [5.57, 9.834, 6.089], [6.597, 1.606, 6.746], [7.198, 7.909, 4.465], [9.667, 2.315, 2.784], [10.142, 8.282, 5.623], [8.318, 8.083, 1.656], [4.703, 5.859, 1.454], [2.433, 8.677, 8.389], [5.972, 4.223, 10.72], [1.578, 2.242, 10.0], [6.402, 7.915, 10.922], [4.068, 9.935, 10.25], [11.151, 1.875, 7.833], [4.495, 1.601, 10.854], [4.114, 1.41, 2.758]]}}, "structure_relaxed_by_dft": {"cubic_cell_side_angstrom": 11.212, "positions_angstrom": {"Mg": [[4.356, 3.513, 8.754], [5.372, 7.429, 8.47], [8.396, 1.313, 9.636], [2.421, 5.96, 7.196], [8.634, 5.904, 9.886], [10.049, 10.676, 1.534], [8.627, 4.85, 1.128]], "O": [[3.371, 2.19, 5.675], [7.18, 2.276, 5.346], [9.332, 5.467, 8.064], [8.03, 2.126, 2.726], [9.441, 9.047, 2.206], [0.189, 10.029, 0.115], [3.355, 7.397, 8.1], [5.349, 2.677, 7.162], [2.175, 7.059, 5.612], [5.154, 8.743, 10.204], [4.854, 5.933, 3.052], [5.603, 6.952, 0.733], [4.861, 0.127, 10.386], [5.22, 4.409, 0.945], [8.659, 6.721, 0.874], [7.039, 7.156, 9.665], [1.431, 9.243, 7.226], [10.478, 0.991, 2.624], [0.087, 7.984, 4.488], [10.314, 9.771, 6.206], [10.275, 2.717, 6.77], [5.993, 0.17, 6.318], [8.682, 7.977, 5.105], [9.436, 0.271, 10.995], [10.476, 7.298, 6.871], [3.422, 4.323, 7.261], [6.363, 9.239, 4.781], [1.192, 7.844, 1.032], [10.723, 10.159, 8.848], [10.575, 5.069, 5.831], [0.55, 0.572, 7.099], [2.922, 9.708, 0.176], [3.977, 9.955, 5.641], [3.919, 11.055, 3.208], [10.237, 1.425, 9.07], [5.69, 2.593, 10.368], [1.802, 6.693, 3.255], [3.244, 2.291, 9.982], [3.342, 9.965, 8.807], [0.677, 5.558, 7.9], [2.264, 9.017, 3.938], [7.328, 8.911, 0.58], [7.525, 1.541, 8.01], [5.204, 5.016, 9.538], [4.875, 4.382, 5.105], [5.797, 8.842, 7.3], [3.146, 6.075, 1.074], [1.892, 0.293, 4.754], [1.178, 2.719, 8.487], [1.495, 8.338, 9.688], [10.021, 3.446, 1.594], [0.698, 5.229, 1.501], [6.914, 4.281, 3.563], [9.802, 3.209, 4.149], [7.548, 4.391, 10.815], [7.327, 7.628, 2.899], [6.469, 6.529, 5.049], [10.121, 4.898, 10.775], [0.984, 2.957, 5.03], [1.113, 0.736, 10.244], [4.141, 1.572, 1.169], [2.78, 2.227, 3.206], [1.032, 3.202, 11.149], [5.477, 2.007, 3.36]], "P": [[1.609, 7.687, 4.404], [10.551, 5.789, 7.271]], "Si": [[11.12, 4.195, 0.54], [2.142, 1.903, 4.668], [1.438, 9.007, 11.159], [6.908, 2.636, 3.789], [10.709, 3.484, 5.425], [4.227, 3.431, 6.205], [0.147, 10.234, 7.362], [5.813, 5.325, 4.194], [1.697, 6.461, 1.645], [3.047, 10.393, 4.426], [10.814, 11.198, 10.136], [5.563, 9.824, 6.103], [6.601, 1.599, 6.745], [7.195, 7.898, 4.469], [9.671, 2.316, 2.779], [10.139, 8.28, 5.625], [8.317, 8.094, 1.66], [4.698, 5.863, 1.452], [2.429, 8.68, 8.385], [5.973, 4.239, 10.708], [1.578, 2.244, 9.987], [6.402, 7.925, 10.924], [4.068, 9.939, 10.246], [11.144, 1.882, 7.825], [4.493, 1.609, 10.851], [4.113, 1.402, 2.757]]}}, "run_times": ["melt and quench on the learned potential PET-MAD-S 1.6 (with VASP's single points, to correct its pressure), 6 runs (99 atoms): 5,064 to 9,046 s each on 4 vCPUs (AMD EPYC).", "r²SCAN+rVV10 relaxation in VASP, 6 runs (99 atoms): 304 to 437 s each on 16 vCPUs (AMD EPYC).", "r²SCAN response to a field in VASP, 4 runs (99 atoms): 589 to 1,555 s each on 16 vCPUs (AMD EPYC, Intel Xeon).", "r²SCAN response to a field in VASP (again, by damped steps, as the Born charges had missed their sum rule), 2 runs (99 atoms): 1,045 to 2,668 s each on 16 vCPUs (AMD EPYC, Intel Xeon).", "r²SCAN+rVV10 force constants in VASP, 4 runs (99 atoms): 401 to 682 s each on 16 vCPUs (AMD EPYC, Intel Xeon).", "r²SCAN+rVV10 elastic constants in VASP, 4 runs (99 atoms): 583 to 1,285 s each on 16 vCPUs (AMD EPYC, Intel Xeon).", "HSE06 levels in VASP, 4 runs (99 atoms): 117 to 180 s each on 16 vCPUs (AMD EPYC, Intel Xeon).", "r²SCAN optical spectrum in VASP, 4 runs (99 atoms): 363 to 607 s each on 16 vCPUs (AMD EPYC, Intel Xeon).", "r²SCAN+rVV10 elastic constants in VASP, with no result, 2 runs: 787 to 839 s each on 16 vCPUs (AMD EPYC, Intel Xeon)."]}